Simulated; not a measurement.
{"formula": "ThS2Br2", "space_group": "C2/m", "property": "Bader charges", "method": {"name": "r²SCAN+rVV10, with Bader's analysis of the density", "program": "our DFT code", "known_error": "In our tests on over 100 crystals, our DFT code's and VASP's mean charges of an element differed by 0.01 e in the median, and by about 0.3 e at most, in perchlorates, where our DFT code's match a calculation with all the electrons."}, "notes": ["A Bader charge is not an oxidation state: in a salt it's usually smaller, and in an alloy it also counts how the atoms share the space.", "Our own script averages the atoms' charges, and gives any maximum of the density on a bond between two like atoms of a non-metal or metalloid to those atoms.", "The values leave out spin–orbit coupling.", "The remaining notes are on the crystal's structure and ground state.", "The gap in r²SCAN+rVV10 is typically 20 to 30% too narrow, by our tests."], "values": {"mean_charges_e": {"Th": 2.36, "S": -0.54, "Br": -0.64}, "mean_basin_volumes_Å3": {"Th": 20.2, "S": 29.9, "Br": 36.7}}, "structure": {"cell": {"a": 7.179, "b": 13.245, "c": 7.047, "beta": 111.23}, "sites": [["Th", "4g", 0, 0.1442, 0], ["S", "4i", 0.1327, 0, 0.3176], ["S", "4i", 0.3114, 0, 0.1406], ["Br", "8j", 0.2376, 0.1995, 0.7456]], "relaxed_in": "r²SCAN+rVV10", "starting_structure": "a calculated one, made by putting other elements into a structure from the Materials Project or the Crystallography Open Database and relaxing it with the learned potential PET-OMat"}, "ground_state": {"method": "r²SCAN+rVV10", "program": "our DFT code", "energy_above_hull_meV_per_atom": 39, "magnetic_order": "none"}, "run_times": {"this_property": ["Our DFT code, r²SCAN+rVV10 single point with Bader charges (10 atoms, 135 k-points): 9 s on 16 vCPUs (AMD EPYC)."]}}